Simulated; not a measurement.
{"formula": "Fe2NiPd9", "space_group": "P4/mmm", "property": "magnetic ground state among collinear orders", "method": {"name": "r²SCAN", "program": "dft", "known_error": "On metals of V to Ni other than oxides and halides in our tests, it told rightly whether a magnet has a net moment or is an antiferromagnet in 82 of 96, made strong magnets' net moments 14% too large on average, and gave moments to 13 of 22 that have no magnetic order. Its competing phases and elements may have used any of our builds. Put on one zero, their energies agreed within 0.13 meV per atom in nine of ten, but about one magnetic run in fifty ended in another state."}, "notes": ["The moments are spins alone, and a site's is that within a sphere whose radius is about 0.4 of its atom's shortest bond.", "A label such as Pd1 counts that element's sites, in the structure's order.", "Moments that are too large can reverse the polarisation's sign, as they do in iron.", "r²SCAN puts the magnetic metals Cr, Fe and Co too low in energy beside many of their compounds, so one that has been made can seem unstable, most of all where that element is among its competing phases.", "In our tests r²SCAN made most magnetic metals' net moments too large, a few by over half. A weak moment can be several times too large, and even a large one may not be real."], "caution": "Some of these results are doubtful; see the notes after them.", "structure": {"cell": {"a": 3.856, "c": 11.516}, "sites": [["Fe", "2g", 0, 0, 0.3296], ["Ni", "1a", 0, 0, 0], ["Pd", "1c", 0.5, 0.5, 0], ["Pd", "2e", 0, 0.5, 0.5], ["Pd", "2h", 0.5, 0.5, 0.3334], ["Pd", "4i", 0, 0.5, 0.1671]], "relaxed_in": "r²SCAN", "starting_structure": "a calculated one from the Alexandria database"}, "values": {"magnetic_order": "ferromagnetic", "kind_of_order_is_decided_in_this_method": true, "net_moment_μB_per_formula_unit": 10.81, "magnetisation_T": 0.74, "site_moments_μB": {"Fe": 3.54, "Ni": 1.13, "Pd1": 0.33, "Pd2": 0.35, "Pd3": 0.35, "Pd4": 0.34}, "spin_polarisation_at_fermi_level_percent": -62, "list_of_orders": [{"order": "parallel spins", "energy_meV_per_magnetic_atom": 0}, {"order": "spins opposed in none of the Fe–Fe pairs at 3.86 Å, none at 3.92 Å and all at 7.59 Å", "energy_meV_per_magnetic_atom": 29}, {"order": "spins opposed in none of the Fe–Fe pairs at 3.86 Å, all at 3.92 Å and none at 7.59 Å", "energy_meV_per_magnetic_atom": 30}, {"order": "spins opposed in 1/4 of the Fe–Fe pairs at 3.86 Å, none at 3.92 Å and none at 7.59 Å", "energy_meV_per_magnetic_atom": 63}, {"order": "spins opposed in all of the Fe–Fe pairs at 3.86 Å, none at 3.92 Å and none at 7.59 Å", "energy_meV_per_magnetic_atom": 107}]}, "ground_state": {"method": "r²SCAN", "program": "dft", "energy_above_hull_meV_per_atom": 38}, "notes_on_the_results": {"notes": ["By their coarse meshes of k-points, the list's energies can be several meV off.", "The polarisation is averaged over about 0.1 eV, and is negative since it favours the minority spin.", "This is the lowest state found from 15 collinear starts. The list's distances and energies, per Fe or Ni atom, are from rougher runs with fewer k-points, on the structure relaxed from parallel spins. With the two compared states relaxed and with the full k-points, the best other state lies 43 meV per Fe or Ni atom higher. The list leaves out further states, from +68 up."]}}